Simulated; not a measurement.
{"formula": "Ce3Y2ThS6", "space_group": "C2/m", "property": "band gap", "method": {"name": "HSE06, without phonons or spin–orbit coupling", "program": "dft", "known_error": "In our tests HSE06 left no gap in two magnets that are measured to have one of about 1 eV or more."}, "notes": ["The calculation keeps the crystal's symmetry, so it could miss a gap that needs orbitals or charges to order, or atoms to pair.", "The remaining notes are on the crystal's structure and ground state.", "r²SCAN leaves the 4f electron of trivalent Ce at the Fermi level, which can make an insulator a metal. A partly filled 4f shell has several states in r²SCAN, and a calculation can end in one that is up to 0.1 eV per atom above the lowest.", "r²SCAN can give a metal moments that are too large, or that the real one lacks, and can choose the wrong order."], "caution": "The crystal's structure or ground state is in some doubt; see the notes after the results.", "values": {"band_gap_eV": 0.0}, "structure": {"cell": {"a": 17.542, "b": 4.001, "c": 8.1, "beta": 103.14}, "sites": [["Ce", "2a", 0, 0, 0], ["Ce", "4i", 0.3368, 0, 0.6672], ["Y", "4i", 0.3338, 0, 0.1668], ["Th", "2c", 0, 0, 0.5], ["S", "4i", 0.1708, 0, 0.075], ["S", "4i", 0.1685, 0, 0.5967], ["S", "4i", 0.4945, 0, 0.2473]], "relaxed_in": "r²SCAN", "starting_structure": "a calculated one from the Alexandria database"}, "ground_state": {"method": "r²SCAN", "program": "dft", "energy_above_hull_meV_per_atom": 8, "band_gap_eV": 0.0, "band_gap_with_spin_orbit_eV": 0.0, "magnetic_order": "antiferromagnetic", "kind_of_order_is_decided_in_this_method": false}, "notes_on_the_results": {"notes": ["The remaining notes are on the crystal's structure and ground state.", "The magnetic order is undecided, since the lowest states are too close to rank with confidence."]}, "run_times": {"this_property": ["HSE06 single point with band energies (24 atoms, 3×3×3 k-mesh, bands at 16 k-points, spin-polarised): 2.5 h on 32 vCPUs (Intel Xeon).", "PBEsol+U single point, with its SCF unconverged (24 atoms, 8 k-points, spin-polarised): 18 min on 4 vCPUs (Intel Xeon).", "PBEsol+U single point, with its SCF unconverged, 2 runs (24 atoms, 8 k-points, spin-polarised): 11 to 14 min each on 16 vCPUs (Intel Xeon).", "HSE06 single point, with its SCF unconverged, 2 runs (24 atoms, 3×3×3 k-mesh, spin-polarised): 7.6 to 10 min each on 32 vCPUs (Intel Xeon).", "Together these used 99 vCPU-hours."]}}